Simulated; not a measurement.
{"formula": "Sr3Ca2Cu", "space_group": "Immm", "property": "electric field gradients and quadrupole couplings", "method": {"name": "r²SCAN", "program": "dft", "known_error": "In our tests on 74 crystals, 83 quadrupole couplings of various elements lay typically 10% from the measured ones, and within 25% four times in five, though small ones can be far off."}, "notes": ["The gradients are for atoms at rest. Vzz is the tensor's principal value of largest size. A coupling is the size of eQVzz/h, for the isotope's tabulated quadrupole moment Q (Stone, IAEA, INDC(NDS)-0833, 2021). A site's number counts its element's sites in the structure's order."], "caution": "Some of these results are doubtful; see the notes after them.", "structure": {"cell": {"a": 4.207, "b": 5.991, "c": 21.087}, "sites": [["Sr", "2a", 0, 0, 0], ["Sr", "4i", 0, 0, 0.3944], ["Ca", "4i", 0, 0, 0.2048], ["Cu", "2d", 0.5, 0, 0.5]], "relaxed_in": "r²SCAN", "starting_structure": "a calculated one from the Alexandria database"}, "values": {"sites": {"Sr1": {"Vzz_1e21_V_per_m2": -4.45, "asymmetry": 0.54, "isotope": "87Sr", "quadrupole_coupling_size_MHz": 32.8, "highest_NQR_line_MHz": 5.33}, "Sr2": {"Vzz_1e21_V_per_m2": 2.65, "asymmetry": 0.1, "isotope": "87Sr", "quadrupole_coupling_size_MHz": 19.5, "highest_NQR_line_MHz": 3.25}, "Ca": {"Vzz_1e21_V_per_m2": 0.65, "asymmetry": 0.52, "isotope": "43Ca", "quadrupole_coupling_size_MHz": 0.638, "highest_NQR_line_MHz": 0.133}, "Cu": {"Vzz_1e21_V_per_m2": -1.09, "asymmetry": 0.96, "Vzz_axis": "along a", "isotope": "63Cu", "quadrupole_coupling_size_MHz": 5.81, "highest_NQR_line_MHz": 3.32}}}, "ground_state": {"method": "r²SCAN", "program": "dft", "energy_above_hull_meV_per_atom": 87, "magnetic_order": "none"}, "notes_on_the_results": {"notes": ["By Löwdin's projections, Cu's d orbitals hold 9.78 electrons, and dxy + dx²−y² − (dxz + dyz)/2 − dz² is −0.01, with z along the axis of Vzz. These counts move charge from anions to cations, so they compare only between sites with like neighbours, and to about 0.03 electron. A positive imbalance makes Vzz more positive, but uneven p orbitals, which aren't counted, often outweigh it.", "At Sr1, Sr2 and Ca, a coarser mesh of k-points may change the gradient by up to a quarter, or by 0.04 × 10²¹ V/m² where it is small.", "Where the asymmetry is near 1, Vzz's sign and axis say little."]}, "run_times": {"this_property": ["r²SCAN single point with electric field gradients (6 atoms, 1,620 k-points): 15 s on 16 vCPUs (AMD EPYC).", "r²SCAN single point with electric field gradients (6 atoms, 675 k-points): 39 s on 4 vCPUs (AMD EPYC).", "r²SCAN single point (6 atoms, 336 k-points): 24 s on 4 vCPUs (Intel Xeon).", "Together these used 8.2 vCPU-minutes."]}}